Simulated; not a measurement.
{"film": "amorphous In–Ga–Zn oxide (In:Ga:Zn = 1:2:1)", "defect": "one added O", "series": "Added O atoms in amorphous In–Ga–Zn oxide (In:Ga:Zn = 1:2:1), from site to site", "method": "Plane-wave PAW DFT in our DFT code, at the one k-point (¼, ¼, ¼) and at the film's own fixed lattice. r²SCAN found the structures, with the middle of a smooth cutoff at 330 eV in the searches and then at 540 eV. HSE06, DD-PBE0 and HISS are single points at those structures, at 510 eV. DD-PBE0 has 1/ε∞ = 0.287 of exact exchange, by the film's calculated ε∞, and HISS is a double range-separated hybrid. An even number of electrons was relaxed without spin, and then tested for a lower magnetic state in r²SCAN, but in the hybrids only at a peroxide's saddles with a narrow gap. \"HSE06, relaxed\" is no single point, but has each structure converged again in HSE06. At each charge DFT relaxed starting structures about the site. Where a first round of those gave a form of the wanted sort, with an even number of electrons, a learned potential proposed more. The lowest form of that sort was taken, which needn't be the lowest in the cell. Where hops were searched, it then settled, step by step, into any lower minimum that it reaches with its charge kept, either over less than 0.2 eV or, if that minimum is no hop away, by a way no higher than its lowest hop. The film wasn't annealed about it. At −2 the added O is an oxide ion like the rest, and is taken to be the one that is left over when all O are matched to the perfect film's sites by the least movement. At 0 two O are bonded, as a peroxide. The first starts lay within about 3.5 Å of the chosen O, and were followed wherever they relaxed to. The charge −1, which has one hole within 4.2 Å of the added O, was searched from their forms. A single hole counts as trapped if two atoms have at least 0.45 of its spin in r²SCAN, by Hirshfeld's moments. r²SCAN tends to spread a hole, and to distort the film too little about it. It may find none where a hybrid would, and the hybrids' single points may bind one too weakly. That, or a missed form, would make the correlation energy U too low. So a hole was also relaxed in HSE06 directly, with the metals pushed back from one O near the defect, and the spin set there. It began from r²SCAN's lowest minimum, or from the form with no hole, and r²SCAN's starts may include its result. In \"HSE06, relaxed\", levels and comparisons between sites take the lower of the two forms, unless that hole went over 4.2 Å away. Where it's over 0.1 eV the lower, those comparisons leave out the other methods' values that involve this charge, as a film's means always do. They leave out those values in every method where HSE06's hole didn't stay at the defect, and r²SCAN's lies over 0.2 eV above one that spread or went elsewhere. A formation energy has the Fermi level at the same method's conduction edge, counts O from ½O₂ at rest, and has Kumagai and Oba's correction for a charge's images. A level (q/q′) is the Fermi level at which those charges' lowest forms tie. Unless they say otherwise, levels are counted from the same method's conduction edge in the perfect cell, with its atoms at rest, so a positive one is in the band. The valence edge is that cell's highest filled level, and a level under it means that the holes would rather be in the band. Two charges' forms may lie at different places, and what is calculated from both then includes the energy of that move. The edges are from a 2×2×2 mesh through Γ. Electrons that spread over more than a quarter of the atoms are the band's, and give no value. Atoms' charges and spins, lengths and harmonic wavenumbers are r²SCAN's, the last with all but the defect's own atoms held. A free energy adds the ideal gases, those atoms' modes and an O₂'s spin states, less the chosen O's three modes for each O of the film that those atoms include or replace, and no other change in the film's vibrations or edges. To see whether the glass itself had relaxed, each of r²SCAN's forms was undone and relaxed, which can miss a gain. A form one hop away wasn't, and may include one. It's the end of a hop that was recorded, and others may end lower. In, Ga and Zn count as bonded to O, F or N within 2.65, 2.35 and 2.5 Å, and to Cl within 0.35 more. Two anions are bonded within 2.1 Å, or 2.3 with Cl. A metal's count of O leaves out an added O₂. Its bond to O is broken or made if it passes that length by 0.15 Å on both sides. Coordinates are in Å from the middle of the defect's anions, or from the O that has most of a lone hole, as are a form's distances to the chosen site and to other forms. The film's change leaves out any atom that is added or taken out, with its bonds.", "film's_making": "The film is modelled by 8 cubic, periodic and stoichiometric cells of 171 atoms, with no surface and no hydrogen of their own. A learned potential cooled each from a melt, at 10 K/ps from 1,900 to 700 K, at no pressure. r²SCAN relaxed the cells to zero pressure, though a cube keeps a shear stress of about 1 GPa, and aged them: it put a vacancy (neutral, and +2) or a proton at each O, or a hydride beside each metal atom, relaxed, undid that and relaxed again, and kept any form that was over 0.04 eV lower with no O–O or metal–metal bond. A wider search can still find lower ones. A sputtered or ALD film isn't made so, and its structure may differ.", "known_errors": "At 30 sites of ten such defects in three compositions, r²SCAN's search was repeated with up to twice the starts and other random shakes. Of their 55 forms, 51 kept their energy within 0.05 eV. The other four differed by 0.3 to 0.5 eV (20 to 35% of r²SCAN's mean gap), two each way, so a search can miss a lower form. In cells four times as large, relaxed again in r²SCAN at the lower cutoff and with no new search, 55 formation energies moved by 0.13 eV, and 39 levels by 0.12 (root mean squares; both about 9% of that gap). Those of charged added O, of two holes and of two trapped electrons moved by up to 0.5. At the same structures, 16 r²SCAN levels differed in VASP by 0.04 eV, and 47 formation energies by 0.08 (root mean squares; 3 and 6% of that gap). From each method's conduction edge, 27 two-electron levels of added O, and of N, F or Cl in an O's place, lay on average 0.60 eV higher in r²SCAN than in the RPA with G₀W₀'s edge, and 0.42 higher in HSE06 (20 and 14% of G₀W₀'s gap). DD-PBE0's and HISS's differed from the RPA's by 2 and 4% of it (root mean squares).", "lab_check": "No energy or level of this defect in an amorphous film was compared with a measurement, so those and their trends with composition are unchecked. We found no sound measured energy of a peroxide of In, Ga or Zn. In crystals, the enthalpies of making Li₂O₂, SrO₂ and BaO₂ from their metals' oxides and O₂ were compared with measured ones, at 298 K and with r²SCAN's harmonic modes. HSE06's were too high by 0.29 eV for each added O (a root mean square; 49% of their size), which misses our bar of 0.2 eV, DD-PBE0's by 49%, HISS's by 41% and r²SCAN's by 27%. HSE06's changes between metals were off by 17% of the measured changes, within our bar of 50%. HSE06's gap of amorphous InGaZnO₄ is 21% under measured ones, and DD-PBE0's and HISS's are 8 to 9% over.", "cell": {"atoms": "In18 Ga36 Zn18 O99", "side_Å": 13.03, "film's_density_g/cm³": 5.66}, "site": "cell 5, site 157, an O that was chosen at random, apart from its cell's others", "cell's_gap_eV": {"r²SCAN": 1.58, "HSE06": 2.73, "DD-PBE0": 3.8, "HISS": 3.62, "HSE06, relaxed": 2.77}, "calculated_static_permittivity_in_the_correction": 12.2, "charges": [{"charge": "0", "starting_structures": "48", "it_is": "a peroxide ion", "bonds": ["O–O at 1.528 Å"], "its_anions": [{"atom": "O", "its_metals_(and_how_many_O_each_has)": "Zn at 2.03 Å (4 O), In at 2.17 Å (6 O)", "Bader_charge_e": -0.68}, {"atom": "O", "its_metals_(and_how_many_O_each_has)": "In at 2.18 Å (6 O), In at 2.25 Å (6 O), In at 2.52 Å (5 O)", "Bader_charge_e": -0.76}], "from_the_chosen_site_Å": 3.46, "film's_change": {"furthest_move": "Zn by 0.85 Å", "move_over_0.5_Å": "1 Zn and 1 In", "bonds_broken": "1 In–O and 1 Zn–O", "bonds_made": "1 In–O and 1 Ga–O"}, "its_own_atoms'_wavenumbers_cm⁻¹": [814, 436, 378, 280, 252, 202], "to_add_for_a_free_energy_eV": {"against": "0.2 bar of O₂"}}, {"charge": "−1", "starting_structures": "8", "its_anions": [{"atom": "O", "Bader_charge_e": -1.26, "spin": 0.07}], "atoms_with_at_least_0.1_of_the_hole's_spin": [{"atom": "O", "Bader_charge_e": -0.91, "spin": 0.64, "is_the_defect's_own_atom": false}, {"atom": "O", "its_metals_(and_how_many_O_each_has)": "Zn at 1.93 Å (5 O), In at 2.09 Å (6 O), In at 2.12 Å (6 O)", "Bader_charge_e": -1.22, "spin": 0.12, "from_the_first_Å": 2.76, "is_the_defect's_own_atom": false}], "from_the_chosen_site_Å": 4.3, "film's_change": {"furthest_move": "Ga by 0.77 Å", "move_over_0.5_Å": "1 Ga, 1 Zn and 1 In", "bonds_broken": "1 In–O, 1 Ga–O and 1 Zn–O", "bonds_made": "1 In–O and 1 Zn–O"}, "of_which_the_images'_correction_in_r²SCAN_eV": 0.13, "the_hole_as_it_relaxed_in_HSE06_directly,_with_that_method's_lengths_and_spins": {"its_anions": [{"atom": "O"}], "atoms_with_at_least_0.1_of_the_hole's_spin": [{"atom": "O", "spin": 0.84, "is_the_defect's_own_atom": false}], "from_the_chosen_site_Å": 4.29, "from_the_other_charges'_forms_Å": {"0": 1.7, "−2": 0.1}, "film's_change": {"furthest_move": "Ga by 0.81 Å", "move_over_0.5_Å": "1 Ga, 1 Zn and 1 In", "bonds_broken": "2 In–O, 1 Ga–O and 1 Zn–O", "bonds_made": "1 In–O and 1 Zn–O"}}}, {"charge": "−2", "starting_structures": "39", "it_is": "an oxide ion", "its_anions": [{"atom": "O", "its_metals_(and_how_many_O_each_has)": "Ga at 1.84 Å (4 O), Zn at 1.97 Å (4 O), In at 2.07 Å (6 O)", "Bader_charge_e": -1.3}], "from_the_chosen_site_Å": 4.34, "film's_change": {"furthest_move": "Zn by 0.82 Å", "move_over_0.5_Å": "1 Zn, 1 Ga and 1 In", "bonds_broken": "1 In–O, 1 Ga–O and 1 Zn–O", "bonds_made": "1 In–O and 1 Zn–O"}, "atoms_within_3.5_Å_xyz": "O 0.00 0.00 0.00; Ga 0.78 0.28 -1.64; Zn -1.36 -1.25 -0.70; In 0.07 0.75 1.93; O -0.71 -0.44 -2.48; O -0.41 -1.23 2.54; O -1.79 1.93 1.27; O 2.19 -0.86 -1.78; O 1.61 1.95 -1.82; O 0.93 2.82 1.16; O -3.01 -1.01 0.64; Ga 0.93 3.20 -0.70; O 2.22 0.69 2.50", "its_own_atoms'_wavenumbers_cm⁻¹": [698, 450, 220], "highest_filled_Kohn–Sham_level,_where_it's_over_the_valence_edge_and_lies_at_the_defect,_from_the_conduction_edge_eV": {"r²SCAN": -1.19, "HSE06": -2.29, "DD-PBE0": -3.36, "HISS": -3.25, "HSE06, relaxed": -2.33}, "of_which_the_images'_correction_in_r²SCAN_eV": 0.48, "to_add_for_a_free_energy_eV": {"against": "0.2 bar of O₂", "100 °C": 0.39}}], "between_the_charges'_forms_in_r²SCAN_Å": {"0 and −1": 1.8, "0 and −2": 1.9, "−1 and −2": 0.1}, "levels_from_the_conduction_edge_eV": {"(0/−2)": {"r²SCAN": -1.22, "HSE06": -1.43, "DD-PBE0": -1.9, "HISS": -1.9, "HSE06, relaxed": -1.46}, "(0/−1)": {"r²SCAN": -1.13, "HSE06": -1.18, "DD-PBE0": -1.69, "HISS": -1.79, "HSE06, relaxed": -1.24}}, "those_levels_over_the_valence_edge_eV": {"(0/−2)": {"r²SCAN": 0.36, "HSE06": 1.3, "DD-PBE0": 1.9, "HISS": 1.73, "HSE06, relaxed": 1.31}, "(0/−1)": {"r²SCAN": 0.45, "HSE06": 1.55, "DD-PBE0": 2.11, "HISS": 1.84, "HSE06, relaxed": 1.52}}, "stablest_of_these_charges_at_the_conduction_edge,_before_any_hop": {"r²SCAN": "−2", "HSE06": "−2", "DD-PBE0": "−2", "HISS": "−2", "HSE06, relaxed": "−2"}, "those_methods_agree_on_it": true, "note_on_the_runs": "A run of rough relaxations has up to four, with the time of all and the steps of the longest.", "run_times": ["rough r²SCAN relaxations of a search, in our DFT code, 35 runs (171 to 172 atoms): 94 to 2,496 s each on 4 vCPUs (AMD EPYC, Intel Xeon).", "relaxations with a learned potential, and not DFT, 2 runs (172 atoms): 6 to 7 s each on one shared H100.", "r²SCAN relaxation and single point, in our DFT code, 7 runs (171 to 172 atoms): 177 to 1,126 s each on 8 vCPUs (AMD EPYC, Intel Xeon).", "single points in HSE06, DD-PBE0, HISS, with the search for lower states, in our DFT code, 3 runs (172 atoms): 43 to 119 s each on one H100.", "HSE06 relaxation and single point, in our DFT code, 4 runs (172 atoms): 24 to 60 s each on one H100.", "r²SCAN force constants by finite differences, in our DFT code, 3 runs (171 to 172 atoms): 303 to 772 s each on 8 vCPUs (AMD EPYC, Intel Xeon).", "the molecule O₂ in each method, in our DFT code (2 atoms): 88 s on one H200.", "rough r²SCAN relaxations of a search, in our DFT code (171 atoms): 49 s on 8 vCPUs (AMD EPYC).", "single points in HSE06, DD-PBE0, HISS, with the search for lower states, in our DFT code (171 atoms): 51 s on one H200.", "HSE06 relaxation and single point, in our DFT code (171 atoms): 23 s on one H200.", "single points in r²SCAN, HSE06, DD-PBE0, HISS, with the search for lower states, in our DFT code (171 atoms): 123 s on one H200.", "single points in HSE06, with the search for lower states, in our DFT code (171 atoms): 34 s on one H200."]}